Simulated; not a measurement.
{"formula": "WMo3Se4S4", "space_group": "P3m1", "property": "relaxed structure and formation energy", "method": {"name": "r²SCAN+rVV10", "program": "dft", "known_error": "On layered crystals in our tests, it missed measured formation enthalpies by 0.08 eV per atom and volumes by 1.9% on average. Its competing phases and elements may have used any of our builds. Put on one zero, their energies agreed within 0.13 meV per atom in nine of ten, but about one magnetic run in fifty ended in another state."}, "notes": ["The values with spin–orbit coupling rest on a further run, with no atom moved. All the others leave it out.", "The hull is built from a list of measured and predicted phases of these elements, in the same method. Most of those were relaxed by a learned potential and then loosely by DFT, which in a few left the potential's cell as it was.", "In our tests the cohesive energies of 22 transition metals missed by 0.4 eV per atom on average, and a compound carries its elements' errors in proportion.", "A label such as Mo1 counts that element's sites, in the structure's order.", "The formation energy is relative to bcc W, bcc Mo, trigonal Se and orthorhombic S₈.", "With spin–orbit coupling a gap in r²SCAN+rVV10 is usually too narrow, so it needn't be nearer the real one than the gap without."], "caution": "Some of these results are doubtful; see the notes after them.", "values": {"formation_energy_eV_per_atom": -0.826, "energy_above_hull_meV_per_atom": 29, "cohesive_energy_eV_per_atom": 4.95, "band_gap_eV": 0.61, "gap_is_direct": false, "least_direct_gap_eV": 0.66, "density_g_per_cm3": 6.56, "volume_Å3_per_atom": 19.32, "magnetic_order": "none", "formation_energy_with_spin_orbit_eV_per_atom": -0.818, "band_gap_with_spin_orbit_eV": 0.44, "least_direct_gap_with_spin_orbit_eV": 0.44, "dimensions_of_bonding": 2, "is_polar": true, "nearest_neighbours_Å": {"Mo–S": 2.42, "Mo–Se": 2.51, "W–Se": 2.52}, "neighbours": {"W": "6 Se at 2.52 Å and 6 W at 3.24 Å [WSe₆ trigonal prism]", "Mo1 and Mo2": "6 S at 2.42 Å and 6 Mo at 3.24 Å [MoS₆ trigonal prism]", "Mo3": "6 Se at 2.51 Å and 6 Mo at 3.24 Å [MoSe₆ trigonal prism]", "Se1 and Se2": "3 Mo at 2.51 Å", "Se3 and Se4": "3 W at 2.52 Å", "S1, S2, S3 and S4": "3 Mo at 2.42 Å"}, "lowest_mixture_of_other_formulas": [{"formula": "Mo3Se4S2", "space_group": "Cmcm", "share_of_atoms": 0.75, "formation_energy_eV_per_atom": -0.834, "structure_is_from": "our own calculations"}, {"formula": "WS2", "space_group": "P6_3/mmc", "share_of_atoms": 0.25, "formation_energy_eV_per_atom": -0.916, "structure_is_from": "the Materials Project"}], "energy_above_that_mixture_meV_per_atom": 29}, "structure": {"cell": {"a": 3.236, "c": 25.564}, "sites": [["W", "1a", 0, 0, 0], ["Mo", "1a", 0, 0, 0.4912], ["Mo", "1b", "1/3", "2/3", 0.25], ["Mo", "1b", "1/3", "2/3", 0.7409], ["Se", "1a", 0, 0, 0.6751], ["Se", "1a", 0, 0, 0.8067], ["Se", "1b", "1/3", "2/3", 0.0661], ["Se", "1b", "1/3", "2/3", 0.9339], ["S", "1a", 0, 0, 0.1899], ["S", "1a", 0, 0, 0.3101], ["S", "1b", "1/3", "2/3", 0.4311], ["S", "1b", "1/3", "2/3", 0.5513]], "relaxed_in": "r²SCAN+rVV10", "before_relaxation": {"source": "a calculated one from the Alexandria database", "space_group": "P3m1", "cell": {"a": 3.256, "c": 28.802}, "sites": [["W", "1a", 0, 0, 0], ["Mo", "1a", 0, 0, 0.4955], ["Mo", "1b", "1/3", "2/3", 0.2492], ["Mo", "1b", "1/3", "2/3", 0.7446], ["Se", "1a", 0, 0, 0.6856], ["Se", "1a", 0, 0, 0.8035], ["Se", "1b", "1/3", "2/3", 0.0593], ["Se", "1b", "1/3", "2/3", 0.9407], ["S", "1a", 0, 0, 0.1956], ["S", "1a", 0, 0, 0.3028], ["S", "1b", "1/3", "2/3", 0.4419], ["S", "1b", "1/3", "2/3", 0.5491]]}}, "notes_on_the_results": {"notes": ["DFT reaches this structure both by itself and after a learned potential has taken the relaxation's first steps. No distortion of lower symmetry was looked for, except any that an order of spins or orbitals brings, so the crystal may be unstable against one.", "With a gap as narrow as this crystal's, r²SCAN+rVV10 can put the wrong valley lowest, as it does in Ge.", "Through its 6 Se, W shares edges with 6 W. Through their 6 S, Mo1 and Mo2 each share edges with 6 Mo. Through its 6 Se, Mo3 shares edges with 6 Mo.", "The strongest bonds, judged by their lengths, form layers, and the shortest contact between those is S–S at 3.62 Å.", "Another structure of this formula, one from the Materials Project in space group P3m1 too but with its atoms arranged differently, lies 15 meV per atom below the crystal. That structure has a formation energy of −0.841 eV per atom and 19.3 Å³ per atom, and is listed with 12 atoms in its primitive cell. On its own mesh of k-points, that structure's gap is 0.6 eV in r²SCAN+rVV10 (a full calculation, which looks between those k-points, may find it up to 1 eV narrower, or closed).", "No moments survive from a start with parallel spins.", "The band gap is indirect, from Γ to K. The least direct gap lies at K.", "At its size, the gap in r²SCAN+rVV10 is typically 20 to 40% too narrow, by our tests, and can be under half the real one."]}, "run_times": {"relaxation_and_ground_state": ["The learned potential PET-MAD, first guess at the structure, which DFT may not use (12 atoms): 13 s on 4 vCPUs (AMD EPYC).", "r²SCAN+rVV10 single point, 5 runs (12 atoms): from 10 s (64 k-points) to 27 s (288 k-points) on 4 vCPUs (AMD EPYC), summing to 94 s.", "r²SCAN+rVV10 relaxation, 3 runs (12 atoms): from 7 s (225 k-points, 2 steps) to 16 s (144 k-points, 7 steps) on 16 vCPUs (AMD EPYC), summing to 31 s.", "r²SCAN+rVV10 relaxation, 3 runs (12 atoms): from 12 s (49 k-points, 2 steps) to 20 s (36 k-points, 7 steps) on 4 vCPUs (AMD EPYC), summing to 46 s.", "r²SCAN+rVV10 single point with band energies, 2 runs (12 atoms, 144 k-points): 9 s (bands at 37 k-points) and 22 s (bands at 122 k-points) on 16 vCPUs (AMD EPYC).", "r²SCAN+rVV10 single point with band energies (12 atoms, 144 k-points, bands at 21 k-points): 21 s on 4 vCPUs (AMD EPYC).", "r²SCAN+rVV10+SOC single point with band energies, 2 runs (12 atoms, 64 k-points): 10 s (bands at 9 k-points) and 12 s (with a search for the band edges over many further k-points) on 16 vCPUs (AMD EPYC).", "Together these used 34 vCPU-minutes."]}}